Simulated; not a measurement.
{"fragment": "CH3Br", "formula": "CH3Br", "face": "ScSi(010)", "about": "Part of a network of reactions for the thermal atomic layer deposition of ScSi on itself. The slab was cut from the crystal at rev-vdW-DF2's lattice (a = 3.975, b = 9.870, c = 3.658 Å), and is 7.6 Å thick, with its lowest 50% of atoms held and Sc and Si outermost. In rev-vdW-DF2 it had the lowest surface energy of 26 endings of 9 low-index faces that aren't polar, each in its smallest cell, at chemical potentials midway between those of the film's equilibria with its two neighbouring solids. In rev-vdW-DF2's tests of this slab with Cl, CO and an adatom, a finer k-mesh than the energies' moved an energy of adsorption by up to 0.01 eV (0.6%), a wider cell (where the site was the same) by 0.007 eV (0.3%), and more held layers by 0.02 eV (1.1%), where the percentages are of those energies' mean size. Its low work function can bring the program's warning of density in the vacuum, but 7.5 Å more vacuum moved the energies of HN(CH₃)₂, CH₃ and Br by at most 0.001 eV (0.1% of their binding).", "method": "Plane-wave PAW DFT. rev-vdW-DF2 made the structures and vibrations, from starts that learned potentials proposed, and r²SCAN+rVV10, optB88-vdW and RPBE are single points on those structures. optB88-vdW is close kin to rev-vdW-DF2, so their agreement shows little, and RPBE has no dispersion, so it binds large fragments too weakly. A star marks what is adsorbed. Each fragment is alone in its cell on a clean face, where a film that grows is crowded and rough. Energies are electronic, with no zero-point energy unless they say so. The slab is Sc32Si32, with its lowest 32 atoms held, in a cell of 1.16 nm² by 25 Å, with a dipole correction. Its k-mesh is 2×2 shifted for structures and 3×3 for energies, which are extrapolated from a Gaussian smearing of 0.2 eV. Each energy had a search for lower electronic states. rev-vdW-DF2's also tested for a magnet, and the other methods have spin only where it found one. Free molecules and solids were relaxed in rev-vdW-DF2 too, in cells and meshes of their own, and each method has one cutoff for them and the slab. Atoms count as bonded within 1.22 times the sum of their covalent radii plus 0.1 Å, and hollows of different stacking aren't told apart. Wavenumbers are with the slab held still, so by the reduced mass the stretch of a bond to one of its atoms is too low, by up to about half where that atom is much the lighter.", "search": "The learned potential PET-MAD relaxed 40 starts, which were made by docking it at random sites. It then tried 16 changes to the lowest. Another learned potential relaxed 96 more starts. DFT relaxed 5 of the proposed structures.", "known_errors": ["Against 9 binding energies of H, O and small molecules on Ru, Rh and Ir, derived from measurements, the mean absolute error was 0.33 eV (29% of the mean size) in rev-vdW-DF2, 0.49 (43%) in r²SCAN+rVV10, 0.33 (29%) in optB88-vdW and 0.29 (25%) in RPBE. In rev-vdW-DF2, all of them were too strong. RPBE's error is mostly that of NH₃ and two alkanes, which it binds too weakly or not at all. In rev-vdW-DF2, 7 differences between them of over 0.2 eV (0.61 on average) were 25% off, and 100% had the right sign. So rev-vdW-DF2 missed our pass mark (0.2 eV and 25%, with differences under 50% off and 85% right in sign). Trends between faces are barely tested. No measured case had a halogen, a precursor or a large ligand, or was on Mo or a compound.", "A random 75 early fragments were searched again, about three times as hard and from another seed. In rev-vdW-DF2 that found a state over 0.1 eV lower (3% of a mean formation energy) in 6 of them, by at most 0.8 eV. The larger ones among them had had about 50 to 65 starts on PET-MAD, where later ones have 112."], "first_starts_that_became_something_else_on_PET-MAD": {"CH3* + Br*": 2}, "adsorption_energy_eV": {"reaction": "CH3Br(g) → CH3Br*", "rev-vdW-DF2": -0.73, "r²SCAN+rVV10": -0.73, "optB88-vdW": -0.78, "RPBE": -0.19, "range": "0.59 eV, 97% of their mean size (0.05 eV without RPBE)", "signs": "agree"}, "formation_energy_eV": {"reaction": "CH4(g) + HBr(g) → CH3Br* + H2(g)", "rev-vdW-DF2": 0.03, "r²SCAN+rVV10": 0.12, "optB88-vdW": -0.04, "RPBE": 0.65, "range": "0.69 eV, 329% of their mean size (0.16 eV without RPBE)", "signs": "differ"}, "desorption": {"about": "Whole, by detailed balance with an ideal gas, assuming that every collision sticks with no barrier, on 15 sites a nm². It may react sooner. The adsorbate's atoms vibrate harmonically on a rigid slab, with imaginary modes and those under 50 cm⁻¹ raised to that, which understates the entropy of what is loosely bound.", "°C": [200, 300, 400], "rev-vdW-DF2_zero_point_change_on_adsorbing_eV": -0.0, "free_energy_of_adsorption_at_10_Pa_eV": {"rev-vdW-DF2": [0.36, 0.57, 0.78], "r²SCAN+rVV10": [0.36, 0.57, 0.78], "optB88-vdW": [0.31, 0.52, 0.74], "RPBE": [0.9, 1.11, 1.32]}, "log10_rate_constant_per_s": {"rev-vdW-DF2": [7.7, 8.9, 9.7], "r²SCAN+rVV10": [7.7, 8.9, 9.7], "optB88-vdW": [7.2, 8.5, 9.4], "RPBE": [13.5, 13.7, 13.8], "range": [6.3, 5.2, 4.4], "range_without_RPBE": [0.5, 0.4, 0.3]}}, "in_rev-vdW-DF2": {"bonded": "Br to 2 Sc", "bonds_to_the_slab_Å": {"Br5–Sc(s)": [2.94, 2.94]}, "own_bonds_Å": {"C1–H2": 1.09, "C1–H3": 1.09, "C1–H4": 1.09, "C1–Br5": 2.05}, "bader_charge_e": -0.23, "bader_charges_e": {"C1": -0.06, "H2": 0.04, "H3": 0.04, "H4": 0.04, "Br5": -0.3}, "work_function_eV": {"clean": 2.93, "with_it": 2.64}, "d_band_centre_of_the_bonded_atoms_when_clean_eV": 1.38, "largest_move_of_a_slab_atom_Å": 0.07, "wavenumbers_cm-1": "33 43 82 96 108 112 373 844 856 1185 1397 1404 2965 3091 3111", "poses_and_their_eV_above_it_on_the_structures_mesh": [["Br to 2 Sc", 0.0], ["Br to 1 Sc", 0.06]], "structure_Å": "C1 0.00 0.00 3.64; H2 0.54 0.73 4.24; H3 0.65 -0.60 2.99; H4 -0.69 -0.61 4.23; Br5 -1.16 1.08 2.33; Sc(s) 0.37 2.11 0.04; Sc(s) -2.06 -0.53 0.04"}, "run_times": ["a search for a fragment's poses with the learned potential PET-MAD (69 atoms): 98 s on 16 vCPUs (AMD EPYC).", "relaxations with a learned potential, and not DFT (69 atoms): 19 s on one shared H100.", "rev-vdW-DF2 relaxation of a slab, 6 runs (64 to 69 atoms): 66 to 187 s each on 16 vCPUs (AMD EPYC, Intel Xeon).", "rev-vdW-DF2 single point on a slab, with a search for lower electronic states, 4 runs (64 to 69 atoms): 26 to 277 s each on 16 vCPUs (AMD EPYC, Intel Xeon).", "r²SCAN+rVV10 single point on a slab, with a search for lower electronic states, 2 runs (64 to 69 atoms): 99 to 119 s each on 16 vCPUs (AMD EPYC).", "optB88-vdW single point on a slab, with a search for lower electronic states, 2 runs (64 to 69 atoms): 34 to 52 s each on 16 vCPUs (AMD EPYC).", "RPBE single point on a slab, with a search for lower electronic states, 2 runs (64 to 69 atoms): 48 to 81 s each on 16 vCPUs (Intel Xeon).", "rev-vdW-DF2 force constants of an adsorbate by finite differences in the DFT code (69 atoms): 759 s on 16 vCPUs (Intel Xeon)."]}